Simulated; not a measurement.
{"material": "amorphous Pb₃₈Nb₃₂Bi₃₀ oxide", "nominal_atomic_percent": {"Bi": 11.41, "Nb": 12.17, "O": 61.98, "Pb": 14.45}, "how_its_cells_were_made": "The learned potential PET-MAD-S 1.6 cooled 6 melts of about 102 atoms (starting temperature 4000 to 4400 K) at 88 to 96 K/ps, with its pressure corrected to DFT's, to 45% of their starting temperature, and then to 300 K in a few ps. VASP, in r²SCAN+rVV10 without spin, then relaxed each glass's atoms and volume at 0 K. Springs kept the hot anions from pairing. So fast a quench leaves more disorder than a real glass has, and the composition may really crystallise or unmix.", "cell": "Number 5 of 6. One cell's values scatter about the glass's.", "atoms_in_the_cell": {"Bi": 11, "Nb": 13, "O": 63, "Pb": 14}, "structure": {"method": "A learned potential's quench, last relaxed in r²SCAN+rVV10 by our DFT code.", "cubic_cell_side_angstrom": 12.587, "positions_angstrom": {"Bi": [[11.04, 2.92, 10.98], [5.51, 2.3, 0.19], [7.18, 11.52, 7.43], [1.79, 3.7, 8.53], [6.42, 6.75, 2.34], [11.4, 6.19, 8.82], [1.38, 8.57, 10.02], [8.06, 4.74, 6.18], [3.87, 5.44, 12.29], [12.01, 2.67, 2.09], [7.98, 5.0, 11.51]], "Nb": [[6.48, 8.0, 5.79], [12.19, 8.9, 3.37], [4.06, 10.05, 7.93], [0.82, 1.87, 5.19], [10.65, 3.15, 7.41], [0.75, 10.09, 0.42], [1.76, 2.71, 12.01], [6.0, 2.94, 3.96], [9.59, 10.27, 5.25], [6.55, 2.19, 9.19], [6.55, 8.55, 11.65], [10.52, 9.65, 8.8], [9.01, 4.44, 2.54]], "O": [[9.73, 4.91, 7.46], [10.66, 2.17, 8.98], [2.08, 6.17, 0.64], [12.52, 0.97, 3.6], [7.9, 9.53, 5.38], [1.89, 3.13, 6.27], [3.32, 5.11, 7.86], [5.77, 9.24, 7.1], [4.64, 5.87, 1.73], [10.9, 4.79, 2.41], [4.74, 3.59, 5.15], [3.36, 8.3, 8.23], [0.57, 6.57, 10.13], [8.98, 2.79, 1.87], [2.22, 10.61, 12.08], [9.37, 4.58, 4.52], [10.73, 8.66, 4.47], [8.32, 5.63, 1.23], [6.12, 8.29, 0.85], [0.56, 10.22, 4.25], [5.64, 7.92, 4.16], [0.4, 2.34, 10.5], [7.56, 0.64, 8.77], [2.86, 10.83, 9.3], [7.56, 3.67, 9.72], [5.5, 1.75, 10.66], [10.03, 11.12, 3.63], [6.19, 4.21, 12.33], [3.64, 3.34, 0.36], [5.37, 11.29, 8.72], [5.47, 2.58, 7.81], [3.24, 10.76, 6.47], [9.09, 11.97, 6.0], [12.43, 9.14, 8.71], [10.84, 4.95, 10.48], [5.38, 6.57, 6.59], [2.47, 1.63, 4.12], [0.03, 3.69, 0.04], [1.51, 2.1, 1.41], [5.02, 9.1, 10.82], [1.47, 9.18, 1.88], [7.8, 9.87, 11.56], [10.65, 9.97, 6.85], [10.73, 10.86, 10.19], [11.42, 9.36, 1.69], [9.02, 2.56, 6.59], [7.04, 1.64, 4.66], [9.93, 8.02, 9.32], [8.56, 10.55, 8.68], [7.97, 6.88, 5.83], [11.64, 2.43, 5.94], [5.01, 2.29, 2.54], [12.45, 11.73, 0.93], [12.2, 4.32, 7.84], [2.6, 1.66, 8.54], [1.04, 0.37, 6.22], [0.44, 3.62, 3.7], [2.42, 1.09, 11.47], [7.03, 4.41, 3.38], [2.38, 4.16, 10.98], [0.36, 7.16, 3.39], [7.0, 6.8, 11.03], [0.08, 8.85, 11.76]], "Pb": [[3.53, 5.44, 5.74], [12.49, 6.16, 12.39], [2.59, 7.31, 2.55], [9.34, 1.23, 4.77], [4.25, 11.36, 10.98], [1.66, 12.55, 2.61], [4.73, 6.59, 8.75], [0.87, 10.69, 6.44], [3.78, 1.41, 6.65], [8.71, 11.74, 10.6], [1.29, 0.24, 9.6], [10.26, 11.23, 1.44], [11.76, 5.37, 4.49], [2.83, 3.46, 2.86]]}}, "density": {"method": "The volume that VASP's r²SCAN+rVV10 gave after the learned potential's quench.", "known_error": "It was 4% from the measured density (root mean square) in 45 oxide glasses and dense films.", "g_per_cm3": 6.17}, "thermal_conductivity": {"method": "Calculated by the harmonic theory of Allen and Feldman, in r²SCAN+rVV10 without spin, by our plane-wave PAW DFT code. That relaxed the cell's atoms again at its volume, to 0.003 eV/Å, and found its force constants by perturbation theory, at 500 eV and Γ. They were interpolated to 4×4×4 wavevectors, with the long-ranged forces of the Born charges. A mode's diffusivity sums its couplings to the others by the heat flux, and we gave that sum's delta function a Gaussian's standard deviation of 0.8 meV, which is four spacings of the lower half of the modes. The modes have Bose–Einstein statistics, and the structure is frozen at every temperature. Anharmonicity, the long free paths of sound waves, any electrons' heat and a film's interfaces are left out.", "known_error": "It usually reads low, and it failed its check on films. For about 55 bulk oxide glasses at room temperature, it gave a median 0.8 of the measured value, and 0.65 to 1.1 for eight in ten. About a quarter of those were measured as diffusivities, which we multiplied by our own heat capacities. For 19 oxide and nitride films the median was 0.8 too, but that range was 0.5 to 1.6, and it predicted the changes between one laboratory's films no better than assuming none. In–Zn and In–Ga–Zn oxides read 0.45 to 0.75, and no oxide of Hf or Zr could be checked. Other temperatures are nearly unchecked, and the cold values can be much lower still, as Si₃N₄'s was at 100 K.", "cautions": ["Some of these results are doubtful; see the notes after them."], "at_300_k_w_per_m_k": 0.359, "along_x_y_and_z_at_300_k_w_per_m_k": [0.356, 0.32, 0.401], "by_temperature_w_per_m_k": {"100 K": 0.205, "150 K": 0.262, "200 K": 0.305, "250 K": 0.336, "300 K": 0.359, "400 K": 0.389, "500 K": 0.406, "600 K": 0.416}, "notes_on_the_results": {"cautions": ["In this cell, some interpolated modes away from Γ are imaginary, and are left out."]}}, "dielectric_response": {"method": "Perturbation theory in r²SCAN+rVV10 by our DFT code, on a shifted 2×2×2 mesh, with the ions' part from the harmonic modes at Γ. One soft mode can dominate that part in a cell.", "known_error": "These weren't themselves checked against measurements. In 356 oxide cells both constants were a median 2% above those of a method in VASP, whose static constant erred by about 25% against measured oxides. That one was 1.6 to 1.8 times too high for five of nine films with much La or Zr, and only 0.4 to 0.6 of the four highest measured constants, those of Nb₂O₅, SrTa₂O₆, LaLuO₃ and a bismuth borate.", "electronic_dielectric_constant": 4.19, "static_dielectric_constant": 22.2, "mean_born_charges_e": {"Bi": 3.89, "Nb": 5.21, "O": -2.4, "Pb": 2.91}}, "run_times": ["r²SCAN+rVV10 relaxation, perturbation theory with a field and Allen–Feldman sums in our DFT code (101 atoms): 1,138 s on 16 vCPUs (AMD EPYC)."]}